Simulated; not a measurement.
{"film": "amorphous In–Ga–Zn oxide (In:Ga:Zn = 1:3:6)", "defect": "one added H", "series": "Added H atoms in amorphous In–Ga–Zn oxide (In:Ga:Zn = 1:3:6), from site to site", "method": "Plane-wave PAW DFT in our DFT code, at the one k-point (¼, ¼, ¼) and at the film's own fixed lattice. r²SCAN found the structures, with the middle of a smooth cutoff at 330 eV in the searches and then at 540 eV. HSE06, DD-PBE0 and HISS are single points at those structures, at 510 eV. DD-PBE0 has 1/ε∞ = 0.288 of exact exchange, by the film's calculated ε∞, and HISS is a double range-separated hybrid. An even number of electrons was relaxed without spin, and then tested for a lower magnetic state in r²SCAN, but in the hybrids only at saddles with a narrow gap. \"HSE06, relaxed\" is no single point, but has each structure converged again in HSE06. At each charge DFT relaxed starting structures about the site, and for a full shell that stayed there a learned potential proposed more. The lowest form at the site was taken, which needn't be the lowest in the cell. Where hops were searched, it then settled, step by step, into any lower minimum that it reaches with its electrons kept, either over less than 0.2 eV or, if that minimum is no hop away, by a way no higher than its lowest hop. Values are for the settled form unless they say otherwise. H was searched throughout one sphere, of radius 3.5 Å about an O, so its forms lie at different places. At +1 it's a hydroxyl. At −1 it was searched as H⁻ on metal, and separately as a hydroxyl beside two electrons that metals trap within 4.2 Å of the H, and a level takes the lower of those in each method unless it says otherwise. That second search mostly began by drawing two metals together as the O between them made way. It had no learned potential, hops or settling, so how fast its form arises is unknown, and charge 0 wasn't started from it. A hop moves an O or H by over 1.5 Å to another site, or changes what an H is bonded to. It keeps any trapped electrons at every minimum and saddle on its way, and in r²SCAN has a barrier back of at least 0.15 eV. Its barrier is r²SCAN's highest saddle over the start, with no zero-point energy or correction for images. Where it has several, those within 0.1 eV of that one were tested too, and some lower ones, as where its prefactor is large. Its rate adds the waiting time over any of them that lengthens the wait by a quarter or more in some method. An untested one may still be the slowest. A rate is along that one way, and counts no time in any minimum but the start. A hop's end may fall further. A single hop may be undone, so these aren't the activation energies of diffusion. Climbing-image nudged elastic bands (NEBs) ran towards the likeliest neighbouring minima. A saddle was sought at each hump, and any that converged was relaxed down both sides, until saddles, or NEBs with no hump, joined the two ends, or a few rounds had run. The lowest hops found are given, with each sort of end in turn. Rates are from harmonic transition-state theory with quantum modes and no thermal expansion, times Skodje and Truhlar's tunnelling factor for a parabolic barrier. A prefactor is one saddle's rate divided by exp(−barrier/kT), so it includes the zero-point energy, which the barrier leaves out. Every method's rate has r²SCAN's prefactor, in which any other mode within 15 cm⁻¹ of zero counts as 15. The modes are the whole cell's, at the lower cutoff. Structures and charges are r²SCAN's. In, Ga and Zn count as bonded to O within 2.65, 2.35 and 2.5 Å, and to H within 2.45, 2.2 and 2.25. A bond to O is broken or made if it passes that by 0.15 Å on both sides. Coordinates are in Å from the O, the vacant site, the H or the middle of two H.", "film's_making": "The film is modelled by 8 cubic, periodic and stoichiometric cells of 154 atoms, with no surface and no hydrogen of their own. A learned potential cooled each from a melt, at 10 K/ps from 1,900 to 700 K, at no pressure. r²SCAN relaxed the cells to zero pressure, though a cube keeps a shear stress of about 1 GPa, and aged them: it put a vacancy (neutral, and +2) or a proton at each O, or a hydride beside each metal atom, relaxed, undid that and relaxed again, and kept any form that was over 0.04 eV lower with no O–O or metal–metal bond. A wider search can still find lower ones. A sputtered or ALD film isn't made so, and its structure may differ.", "known_errors": "At 34 sites r²SCAN's search was repeated with twice the effort and another seed. Of their 50 lowest barriers, 37 stayed within 0.05 eV. The rest moved by a median of 24%, and three several-fold, mostly as the defect began in another form. At the full cutoff and with opposite finite differences, 12 hops' r²SCAN prefactors moved by 0.08 of a decade (root mean square; 20%), but the harmonic approximation itself wasn't tested. Converged again in cells eight times as large, in r²SCAN at the lower cutoff, 61 barriers moved by 0.10 eV (root mean square; 12% of their mean), and most where the defect rearranges the film widely. Nine more had saddles whose filled level lay over r²SCAN's conduction edge or within 0.3 eV of it, and at least four of those ionised. Even with their electrons kept at the defect, the nine fell by 25% on average (17% in HSE06 at those structures), and two by over 75%. At the same structures, 31 r²SCAN barriers differed in VASP by 0.05 eV (root mean square; 6%). Against the RPA at the same structures, 36 barriers of defects with H were on average 12% lower in r²SCAN, and 7 to 8% in HSE06 and DD-PBE0, while HISS's scattered by 12%. For 24 of bare vacancies, the root mean square difference was 5% in HSE06 and DD-PBE0, 10% in r²SCAN and 14% in HISS. ", "lab_check": "We found no measurement of single hops in a film, or of H⁻'s, so only H⁺'s long-range diffusion was tested. For H⁺ in crystalline In₂O₃, HSE06's diffusivity at 450 °C was 6 times the measured one, within our bar of 30 times, but its activation energy was 44% (0.21 eV) too high, which misses our bar of 25%. In amorphous InGaZnO₄, HSE06's diffusivity (a geometric mean of eight cells) was off from four measured ones by a factor of 12 (from the logarithms' root mean square), within the bar of 30, being about 12 times too low at 100 °C and 19 times too high at 400. Its activation energy was 54% (0.44 eV) over the slope through those four, which misses the bar of 25%, and the other methods' were 46 to 68% over. The search was widened after the first comparison, in which HSE06 had a factor of 14 and 61%. The four are from one study, by way of a later paper's figure, of films rich in H whose ratio we took to be 1:1:1, and don't lie on one line: deuterium's slope up to 200 °C is 0.89 eV, and H's from 300 °C is 1.29. In crystalline ZnO, where we set no bar as measured slopes disagree, HSE06's diffusivity at 300 °C was about 85 times two measured ones, which traps may lower. Models of films' anneals and transistors' drift that were built on like calculations have missed their tests against measurements.", "cell": {"atoms": "In7 Ga21 Zn42 O84", "side_Å": 12.38, "film's_density_g/cm³": 5.44}, "site": "cell 2, site 127, an O that was chosen at random, apart from its cell's others", "charges": [{"charge": "+1", "start": {"hydrogen_is": "a hydroxyl", "hydrogen": [{"nearest_O_Å": 0.966, "next_O_Å": 2.18, "between_those_O_Å": 2.69, "nearest_O's_metals": "Zn at 2.08 Å (5 O), Zn at 2.15 Å (5 O), In at 2.32 Å (6 O)", "Bader_charge_e": 0.56}]}, "search": "15 relaxations at neighbouring places, 27 NEBs and 30 saddles", "hops": [{"hop": "the proton moves to another O", "saddles_on_the_way": 3, "at_the_highest": "a rearrangement on the way", "H_moves_Å": [3.16], "film's_change": {"furthest_move": "O by 1.08 Å", "move_over_0.5_Å": "6 O and 1 Ga", "bonds_broken": "1 In–O and 5 Zn–O", "bonds_made": "1 Ga–O"}, "saddle": {"its_unstable_mode_moves_most": "H", "hydrogen": [{"nearest_O_Å": 0.987, "next_O_Å": 1.68, "between_those_O_Å": 2.55, "nearest_O's_metals": "Zn at 2.06 Å (4 O), In at 2.19 Å (5 O), Zn at 2.39 Å (5 O)", "Bader_charge_e": 0.57}], "atoms_within_3.5_Å_of_the_moving_H_xyz": "H 0.00 0.00 0.00; O 0.25 -0.95 0.05; O 0.58 1.56 -0.22; Zn 1.82 -0.18 1.14; Ga -0.84 1.93 0.93; In 1.02 -0.61 -1.97; O -1.24 0.48 2.06; Zn -2.32 0.10 -1.05; Zn -1.61 -1.56 1.43; O -1.11 -0.19 -2.53; O -2.38 1.83 -0.11; O -2.81 -1.79 -0.17; O 1.60 0.87 2.86", "imaginary_wavenumber_cm⁻¹": 72}, "end": {"hydrogen_is": "a hydroxyl", "hydrogen": [{"nearest_O_Å": 1.019, "next_O_Å": 1.55, "between_those_O_Å": 2.55, "nearest_O's_metals": "Ga at 1.90 Å (4 O), Zn at 2.01 Å (4 O)", "Bader_charge_e": 0.61}]}, "end_over_the_start_eV": {"r²SCAN": 0.48, "HSE06": 0.49, "DD-PBE0": 0.52, "HISS": 0.56, "HSE06, relaxed": 0.48}, "barrier_eV": {"r²SCAN": 0.7, "HSE06": 0.71, "DD-PBE0": 0.72, "HISS": 0.74, "HSE06, relaxed": 0.7}, "barrier's_range_across_methods": {"eV": 0.04, "percent_of_their_mean": 5}, "zero-point_change_eV": -0.01, "rates": {"100 °C": {"prefactor_THz": 62.0, "log10_of_the_rate_per_second": {"r²SCAN": 4.3, "HSE06": 4.2, "DD-PBE0": 4.1, "HISS": 3.8, "HSE06, relaxed": 4.3}, "range_in_decades": 0.5, "H's_rate_over_D's": 1.1}, "250 °C": {"prefactor_THz": 63.0, "log10_of_the_rate_per_second": {"r²SCAN": 7.0, "HSE06": 7.0, "DD-PBE0": 6.9, "HISS": 6.7, "HSE06, relaxed": 7.1}, "range_in_decades": 0.4, "H's_rate_over_D's": 1.1}, "400 °C": {"prefactor_THz": 62.0, "log10_of_the_rate_per_second": {"r²SCAN": 8.5, "HSE06": 8.5, "DD-PBE0": 8.4, "HISS": 8.3, "HSE06, relaxed": 8.5}, "range_in_decades": 0.3, "H's_rate_over_D's": 1.1}}}, {"hop": "the proton moves to another O", "saddles_on_the_way": 1, "at_the_highest": "H turns on its O", "H_moves_Å": [2.81], "film's_change": {"furthest_move": "Zn by 1.14 Å", "move_over_0.5_Å": "1 Zn and 1 O", "bonds_broken": "3 Zn–O", "bonds_made": "1 Zn–O"}, "saddle": {"its_unstable_mode_moves_most": "H", "hydrogen": [{"nearest_O_Å": 0.977, "next_O_Å": 1.88, "between_those_O_Å": 2.76, "nearest_O's_metals": "Ga at 1.84 Å (4 O), Zn at 1.91 Å (3 O)", "Bader_charge_e": 0.61}], "atoms_within_3.5_Å_of_the_moving_H_xyz": "H 0.00 0.00 0.00; O 0.17 -0.78 -0.56; O -1.21 0.99 1.04; Zn -0.71 -2.11 0.50; In -0.85 2.13 -0.65; O 1.39 1.82 -1.08; Ga 0.41 -0.87 -2.38; Zn 0.10 1.87 2.19; O 2.56 -0.42 1.36; O 0.60 -2.66 1.70; Ga 1.32 -1.28 2.69; O 0.55 0.28 3.33; In 3.05 1.51 0.22; O -2.73 -0.81 -1.92", "imaginary_wavenumber_cm⁻¹": 231}, "end": {"hydrogen_is": "a hydroxyl", "hydrogen": [{"nearest_O_Å": 0.974, "next_O_Å": 2.26, "between_those_O_Å": 2.68, "nearest_O's_metals": "Ga at 1.87 Å (4 O), Zn at 2.06 Å (4 O), In at 2.37 Å (6 O)", "Bader_charge_e": 0.6}]}, "end_over_the_start_eV": {"r²SCAN": 0.22, "HSE06": 0.26, "DD-PBE0": 0.27, "HISS": 0.33, "HSE06, relaxed": 0.25}, "barrier_eV": {"r²SCAN": 1.1, "HSE06": 1.14, "DD-PBE0": 1.16, "HISS": 1.2, "HSE06, relaxed": 1.13}, "barrier's_range_across_methods": {"eV": 0.1, "percent_of_their_mean": 9}, "zero-point_change_eV": -0.03, "rates": {"100 °C": {"prefactor_THz": 86.0, "log10_of_the_rate_per_second": {"r²SCAN": -0.9, "HSE06": -1.4, "DD-PBE0": -1.8, "HISS": -2.3, "HSE06, relaxed": -1.3}, "range_in_decades": 1.4, "H's_rate_over_D's": 1.3}, "250 °C": {"prefactor_THz": 81.0, "log10_of_the_rate_per_second": {"r²SCAN": 3.3, "HSE06": 2.9, "DD-PBE0": 2.7, "HISS": 2.3, "HSE06, relaxed": 3.0}, "range_in_decades": 1.0, "H's_rate_over_D's": 1.3}, "400 °C": {"prefactor_THz": 78.0, "log10_of_the_rate_per_second": {"r²SCAN": 5.7, "HSE06": 5.4, "DD-PBE0": 5.2, "HISS": 4.9, "HSE06, relaxed": 5.4}, "range_in_decades": 0.8, "H's_rate_over_D's": 1.3}}}, {"hop": "the proton moves to another O", "saddles_on_the_way": 2, "H_moves_Å": [3.2], "film's_change": {"furthest_move": "Zn by 1.27 Å", "move_over_0.5_Å": "1 Zn and 1 O", "bonds_broken": "3 Zn–O", "bonds_made": "1 Zn–O"}, "saddle": {"its_unstable_mode_moves_most": "H", "hydrogen": [{"nearest_O_Å": 1.145, "next_O_Å": 1.36, "between_those_O_Å": 2.5, "nearest_O's_metals": "Ga at 1.87 Å (4 O), Zn at 1.99 Å (4 O), Zn at 2.11 Å (5 O)", "Bader_charge_e": 0.59}], "atoms_within_3.5_Å_of_the_moving_H_xyz": "H 0.00 0.00 0.00; O -0.96 0.32 0.54; O 1.02 -0.53 -0.73; Zn 0.13 0.45 -2.12; Ga -1.84 -1.16 -0.20; Zn 0.07 0.59 2.22; Ga 2.37 0.39 0.07; O 1.44 -0.75 1.89; O -1.48 -0.78 -1.98; O 1.72 1.94 0.74; O -0.28 2.38 -1.42; Zn -1.84 2.10 -0.19; O -0.98 -2.64 0.53; Ga 0.77 -2.39 1.47", "imaginary_wavenumber_cm⁻¹": 564}, "end": {"hydrogen_is": "a hydroxyl", "hydrogen": [{"nearest_O_Å": 0.965, "next_O_Å": 2.57, "between_those_O_Å": 2.85, "nearest_O's_metals": "Ga at 1.90 Å (5 O), Zn at 2.03 Å (4 O)", "Bader_charge_e": 0.55}]}, "end_over_the_start_eV": {"r²SCAN": 0.27, "HSE06": 0.27, "DD-PBE0": 0.26, "HISS": 0.24, "HSE06, relaxed": 0.27}, "barrier_eV": {"r²SCAN": 1.14, "HSE06": 1.17, "DD-PBE0": 1.18, "HISS": 1.22, "HSE06, relaxed": 1.17}, "barrier's_range_across_methods": {"eV": 0.08, "percent_of_their_mean": 7}, "zero-point_change_eV": -0.09, "rates": {"100 °C": {"prefactor_THz": 400.0, "log10_of_the_rate_per_second": {"r²SCAN": -0.8, "HSE06": -1.2, "DD-PBE0": -1.4, "HISS": -1.9, "HSE06, relaxed": -1.2}, "range_in_decades": 1.1, "H's_rate_over_D's": 3.1}, "250 °C": {"prefactor_THz": 170.0, "log10_of_the_rate_per_second": {"r²SCAN": 3.3, "HSE06": 3.0, "DD-PBE0": 2.9, "HISS": 2.5, "HSE06, relaxed": 2.9}, "range_in_decades": 0.8, "H's_rate_over_D's": 2.4}, "400 °C": {"prefactor_THz": 110.0, "log10_of_the_rate_per_second": {"r²SCAN": 5.5, "HSE06": 5.3, "DD-PBE0": 5.2, "HISS": 4.9, "HSE06, relaxed": 5.3}, "range_in_decades": 0.6, "H's_rate_over_D's": 2.0}}}]}, {"charge": "−1", "start": {"hydrogen_is": "H on metal", "hydrogen": [{"nearest_O_Å": 2.426, "its_metals": "Zn at 1.64 Å (3 O), Zn at 1.69 Å (3 O)", "Bader_charge_e": -0.46}]}, "search": "22 relaxations at neighbouring places, 13 NEBs and 20 saddles", "ionising": "It can give electrons to the conduction band, as it becomes a hydroxyl. In r²SCAN the lowest such way found has its top 1.21 eV over the start. That is only an upper bound, and has no rate, since the band lies well over its true edge at this k-point.", "hops": [{"hop": "H moves among the metals", "saddles_on_the_way": 1, "H_moves_Å": [1.96], "film's_change": {"furthest_move": "O by 1.23 Å", "move_over_0.5_Å": "3 O and 2 Zn", "bonds_broken": "1 Ga–O and 4 Zn–O", "bonds_made": "4 Zn–O"}, "saddle": {"its_unstable_mode_moves_most": "H", "hydrogen": [{"nearest_O_Å": 2.504, "its_metals": "Zn at 1.75 Å (3 O), Zn at 2.17 Å (4 O), Zn at 2.22 Å (3 O)", "Bader_charge_e": -0.47}], "atoms_within_3.5_Å_of_the_moving_H_xyz": "H 0.00 0.00 0.00; Zn -1.41 0.79 0.70; Zn -1.33 -1.36 -1.04; Zn 1.99 0.47 0.87; O -0.72 0.05 2.40; Zn 0.23 -1.91 1.81; O 0.34 -1.99 -1.78; O -1.33 2.39 -0.42; O -1.29 0.23 -2.44; Ga -0.61 1.88 -2.00; O -1.33 -2.57 0.62; Zn 0.80 -0.47 -2.92; O 1.22 1.51 -2.44; O 1.47 2.16 1.71; O 3.16 0.03 -0.56; O 2.11 -1.03 2.22; Ga 0.25 1.42 3.16", "imaginary_wavenumber_cm⁻¹": 223}, "end": {"hydrogen_is": "H on metal", "hydrogen": [{"nearest_O_Å": 2.602, "its_metals": "Zn at 1.69 Å (3 O), Zn at 1.77 Å (4 O)", "Bader_charge_e": -0.44}]}, "end_over_the_start_eV": {"r²SCAN": 0.02, "HSE06": 0.03, "DD-PBE0": 0.03, "HISS": 0.05, "HSE06, relaxed": 0.03}, "barrier_eV": {"r²SCAN": 0.4, "HSE06": 0.45, "DD-PBE0": 0.47, "HISS": 0.56, "HSE06, relaxed": 0.44}, "barrier's_range_across_methods": {"eV": 0.16, "percent_of_their_mean": 35}, "zero-point_change_eV": -0.09, "rates": {"100 °C": {"prefactor_THz": 290.0, "log10_of_the_rate_per_second": {"r²SCAN": 9.1, "HSE06": 8.4, "DD-PBE0": 8.1, "HISS": 6.9, "HSE06, relaxed": 8.5}, "range_in_decades": 2.2, "H's_rate_over_D's": 1.8}, "250 °C": {"prefactor_THz": 170.0, "log10_of_the_rate_per_second": {"r²SCAN": 10.4, "HSE06": 9.9, "DD-PBE0": 9.7, "HISS": 8.8, "HSE06, relaxed": 10.0}, "range_in_decades": 1.6, "H's_rate_over_D's": 1.5}, "400 °C": {"prefactor_THz": 130.0, "log10_of_the_rate_per_second": {"r²SCAN": 11.1, "HSE06": 10.8, "DD-PBE0": 10.6, "HISS": 9.9, "HSE06, relaxed": 10.8}, "range_in_decades": 1.2, "H's_rate_over_D's": 1.3}}}, {"hop": "H moves among the metals", "saddles_on_the_way": 1, "H_moves_Å": [2.34], "film's_change": {"furthest_move": "O by 1.26 Å", "move_over_0.5_Å": "4 O and 2 Zn", "bonds_broken": "1 Ga–O and 5 Zn–O", "bonds_made": "1 Ga–O and 6 Zn–O"}, "saddle": {"its_unstable_mode_moves_most": "H", "hydrogen": [{"nearest_O_Å": 2.449, "its_metals": "Zn at 1.60 Å (3 O)", "Bader_charge_e": -0.41}], "atoms_within_3.5_Å_of_the_moving_H_xyz": "H 0.00 0.00 0.00; Zn -1.33 0.84 0.28; O -0.09 -0.99 2.24; Zn -0.89 -2.06 -1.34; Ga 0.83 0.57 2.42; O -1.37 1.84 -1.43; O 2.06 1.38 1.19; Ga -0.16 1.14 -2.57; O -0.76 -0.57 -2.80; O -2.97 -0.33 0.51; Zn 3.01 -0.22 0.60; Zn 0.74 -2.71 1.45; O 0.91 -2.52 -1.85; O -1.81 2.68 1.10; O 1.70 0.79 -2.88", "imaginary_wavenumber_cm⁻¹": 136}, "end": {"hydrogen_is": "H on metal", "hydrogen": [{"nearest_O_Å": 2.343, "its_metals": "Zn at 1.58 Å (3 O), Ga at 1.77 Å (4 O)", "Bader_charge_e": -0.44}]}, "end_over_the_start_eV": {"r²SCAN": 0.58, "HSE06": 0.61, "DD-PBE0": 0.6, "HISS": 0.64, "HSE06, relaxed": 0.61}, "barrier_eV": {"r²SCAN": 0.77, "HSE06": 0.82, "DD-PBE0": 0.83, "HISS": 0.9, "HSE06, relaxed": 0.82}, "barrier's_range_across_methods": {"eV": 0.13, "percent_of_their_mean": 16}, "zero-point_change_eV": -0.04, "rates": {"100 °C": {"prefactor_THz": 13.0, "log10_of_the_rate_per_second": {"r²SCAN": 2.7, "HSE06": 2.1, "DD-PBE0": 2.0, "HISS": 1.0, "HSE06, relaxed": 2.1}, "range_in_decades": 1.7, "H's_rate_over_D's": 1.4}, "250 °C": {"prefactor_THz": 10.0, "log10_of_the_rate_per_second": {"r²SCAN": 5.6, "HSE06": 5.1, "DD-PBE0": 5.1, "HISS": 4.4, "HSE06, relaxed": 5.1}, "range_in_decades": 1.2, "H's_rate_over_D's": 1.3}, "400 °C": {"prefactor_THz": 9.3, "log10_of_the_rate_per_second": {"r²SCAN": 7.2, "HSE06": 6.8, "DD-PBE0": 6.8, "HISS": 6.3, "HSE06, relaxed": 6.8}, "range_in_decades": 1.0, "H's_rate_over_D's": 1.2}}}]}], "note_on_the_runs": "A run of rough relaxations has up to four, with the time of all and the steps of the longest.", "run_times": ["rough r²SCAN relaxations of a search, in our DFT code, 10 runs (155 atoms): 74 to 407 s each on 8 vCPUs (AMD EPYC, Intel Xeon).", "rough r²SCAN bands, with their saddles and descents, in our DFT code, 40 runs (155 atoms): 84 to 1,211 s each on 8 vCPUs (AMD EPYC).", "r²SCAN saddle search and single point, in our DFT code, 6 runs (155 atoms): 164 to 539 s each on 8 vCPUs (AMD EPYC, Intel Xeon).", "single points in HSE06, DD-PBE0, HISS, with the search for lower states, in our DFT code, 10 runs (155 atoms): 34 to 43 s each on one H200.", "HSE06 saddle search and single point, in our DFT code, 5 runs (155 atoms): 21 to 26 s each on one H200.", "r²SCAN relaxation and single point, in our DFT code, 5 runs (155 atoms): 131 to 229 s each on 8 vCPUs (AMD EPYC, Intel Xeon).", "HSE06 relaxation and single point, in our DFT code, 5 runs (155 atoms): 19 to 22 s each on one H200.", "the whole cell's rough r²SCAN force constants, by finite differences, in our DFT code, 7 runs (155 atoms): 133 to 182 s each on one H200.", "the whole cell's rough r²SCAN force constants, by finite differences, in our DFT code, 3 runs (155 atoms): 154 to 176 s each on one H100.", "single points in r²SCAN, HSE06, DD-PBE0, HISS, with the search for lower states, in our DFT code, 5 runs (155 atoms): 42 to 58 s each on one H100."]}